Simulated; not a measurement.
{"material": "Li(110) on Sc-ended ScB₂(0001) (aluminium diboride structure)", "family": "metal films on borides", "design": {"metal": "Li(110)", "substrate": "ScB2(0001):Sc"}, "interface": "Li(110) on Sc-ended ScB₂(0001) (aluminium diboride structure)", "metal_structure": "bcc", "model": "A clean film on a clean face, at 0 K. It is strained to a common cell with at least six of its atoms to a layer, and never to a smaller one or a multiple of that, even where the two lattices match, so it usually meets the face at many different sites. The work of adhesion is the work to part them, or twice the metal's surface energy if that is less. The contact angle follows from it by the Young–Dupré equation.", "method": "r²SCAN+rVV10 with PAW at 450 eV, in the DFT code. The learned potential PET-MAD searched for the face's reconstruction and the film's placing, and DFT relaxed the lowest that it found, with the ceramic's lower half held and the film's outer layers rigid. There is no dipole correction. Each material's crystal and surface energy, and an insulator's band edges, were calculated once beforehand, and aren't among this design's timed runs.", "check_against_measurements": {"summary": "The work of adhesion was compared with published wetting, mostly read at second hand (Samsonov 1973, Passerone 2006 and 2007, and others). Nearly all is of liquid drops, whose works were divided by 0.78, the median ratio of the liquids' measured tensions to the calculated surface energies. On 18 pairs, changes were 1.21 J/m² off, against 1.36 for predicting none. All 18 were calculated to wet fully, though 13 were measured at over 90°, perhaps on oxidised faces. Each value is then twice the metal's surface energy, whatever the substrate. With one disputed pair, Cu on TiB₂, the method is no better than predicting no change. The height is unchecked. Those pairs are all on TiB₂, ZrB₂ and HfB₂, so the other borides are unchecked, as are films of Sb, Bi and compounds.", "properties": {"work of adhesion": {"bar": "missed, with an error in a change of 1.21 J/m² where at most 0.45 was allowed, and 55% of signs right where 80% were needed", "least_change_taken_as_resolved": "1.3 J/m²"}}}, "warnings": ["This face's ending names its highest atoms, or an ionic crystal's highest cation, which needn't make up its whole outer plane."], "work_of_adhesion_J_per_m2": 1.1, "work_to_part_J_per_m2": 1.62, "work_to_part_before_sides_relax_J_per_m2": 1.65, "work_to_part_by_PET_MAD_J_per_m2": 1.54, "given_back_as_sides_relax_J_per_m2": {"film": 0.02, "ceramic": 0.01}, "contact_angle_degrees": 0, "metal_surface_energy_J_per_m2": 0.55, "ceramic_surface_energy_mean_of_both_faces_J_per_m2": 3.67, "first_layer_above_highest_ceramic_atom_angstrom": 2.81, "first_layer_to_nearest_ceramic_atom": {"Li–B": {"least_angstrom": 4.47, "mean_angstrom": 4.58, "film_atoms": 10, "film_atoms_near_the_least": 10, "near_means_within_angstrom": 0.35}, "Li–Sc": {"least_angstrom": 2.95, "mean_angstrom": 3.09, "film_atoms": 10, "film_atoms_near_the_least": 10, "near_means_within_angstrom": 0.35}}, "in_the_top_angstrom_of_a_cell_of_the_bare_face": "1 Sc", "area_angstrom2": 85.4, "film_principal_strains": [0.0475, -0.0452], "angle_as_laid_between_film_shortest_in_plane_bond_and_face_shortest_repeat_degrees": 15.3, "k_mesh": [3, 3, 1], "crystals": ["ScB₂ is indexed in P6/mmm, with a = 3.139 Å, c = 3.518 Å, as DFT relaxed it. It started from the Crystallography Open Database's entry 1510831, which PET-MAD relaxed first."], "structure_relaxed_by_PET_MAD": {"cell_angstrom": [[-1.57, 8.156, 0.0], [-9.418, -5.438, 0.0], [0.0, 0.0, 29.981]], "elements": ["B", "B", "B", "B", "B", "B", "B", "B", "B", "B", "B", "B", "B", "B", "B", "B", "B", "B", "B", "B", "Sc", "Sc", "Sc", "Sc", "Sc", "Sc", "Sc", "Sc", "Sc", "Sc", "B", "B", "B", "B", "B", "B", "B", "B", "B", "B", "B", "B", "B", "B", "B", "B", "B", "B", "B", "B", "Sc", "Sc", "Sc", "Sc", "Sc", "Sc", "Sc", "Sc", "Sc", "Sc", "B", "B", "B", "B", "B", "B", "B", "B", "B", "B", "B", "B", "B", "B", "B", "B", "B", "B", "B", "B", "Sc", "Sc", "Sc", "Sc", "Sc", "Sc", "Sc", "Sc", "Sc", "Sc", "Li", "Li", "Li", "Li", "Li", "Li", "Li", "Li", "Li", "Li", "Li", "Li", "Li", "Li", "Li", "Li", "Li", "Li", "Li", "Li", "Li", "Li", "Li", "Li", "Li", "Li", "Li", "Li", "Li", "Li", "Li", "Li", "Li", "Li", "Li", "Li", "Li", "Li", "Li", "Li"], "positions_angstrom": [[-7.852, -0.907, 5.5], [-9.422, 1.812, 5.5], [-4.713, -0.907, 5.5], [-6.283, 1.812, 5.5], [-6.283, -3.626, 5.5], [-3.143, 1.812, 5.5], [-4.713, 4.531, 5.5], [-9.422, -3.626, 5.5], [-1.574, 4.531, 5.5], [-1.574, -0.907, 5.5], [-6.279, -1.816, 5.5], [-7.849, 0.903, 5.5], [-4.71, 6.34, 5.5], [-4.71, 0.903, 5.5], [-6.279, 3.622, 5.5], [-1.57, 0.903, 5.5], [-3.14, 3.622, 5.5], [-9.419, 3.622, 5.5], [-9.419, -1.816, 5.5], [-1.57, 6.34, 5.5], [-7.85, -2.72, 7.097], [-9.42, -0.002, 7.097], [-6.28, 5.436, 7.097], [-6.28, -0.002, 7.097], [-7.85, 2.717, 7.097], [-3.141, -0.002, 7.097], [-4.711, 2.717, 7.097], [-1.571, 8.155, 7.097], [-1.571, 2.717, 7.097], [-3.141, 5.436, 7.097], [-7.849, -0.906, 8.917], [-9.418, 1.812, 8.917], [-4.709, -0.906, 8.917], [-6.279, 1.812, 8.917], [-6.279, -3.625, 8.917], [-3.139, 1.812, 8.917], [-4.709, 4.531, 8.917], [-9.418, -3.625, 8.917], [-1.57, 4.531, 8.917], [-1.57, -0.906, 8.917], [-6.279, -1.812, 8.917], [-7.849, 0.906, 8.917], [-3.139, -1.812, 8.917], [-4.709, 0.906, 8.917], [-6.279, 3.625, 8.917], [-1.57, 0.906, 8.917], [-3.139, 3.625, 8.917], [-7.849, -4.531, 8.917], [-9.418, -1.812, 8.917], [-1.57, 6.344, 8.917], [-7.849, -2.716, 10.674], [-9.42, 0.004, 10.675], [-4.71, -2.716, 10.673], [-6.28, 0.003, 10.673], [-7.848, 2.722, 10.675], [-3.14, 0.005, 10.672], [-4.71, 2.723, 10.673], [0.0, 0.005, 10.675], [-1.57, 2.724, 10.674], [-3.14, 5.443, 10.674], [-7.852, -0.905, 12.466], [-9.417, 1.815, 12.474], [-4.711, -0.906, 12.461], [-6.275, 1.812, 12.467], [-7.848, 4.53, 12.464], [-3.139, 1.817, 12.462], [-4.712, 4.534, 12.465], [-9.418, -3.621, 12.469], [-1.575, 4.537, 12.47], [-3.141, 7.257, 12.466], [-6.279, -1.814, 12.462], [-7.848, 0.904, 12.469], [-3.143, -1.809, 12.463], [-4.708, 0.908, 12.46], [-6.275, 3.625, 12.466], [-1.568, 0.911, 12.463], [-3.14, 3.63, 12.461], [-7.844, -4.53, 12.47], [-9.42, -1.809, 12.469], [-1.572, 6.349, 12.471], [-7.846, -2.713, 14.171], [-9.433, 0.002, 14.178], [-4.717, -2.717, 14.168], [-6.272, -0.01, 14.168], [-7.821, 2.715, 14.174], [-3.144, 0.013, 14.164], [-4.692, 2.722, 14.17], [0.007, 0.018, 14.176], [-1.57, 2.728, 14.166], [-3.162, 5.453, 14.173], [-13.943, 4.451, 16.924], [-10.978, 5.301, 16.963], [-7.992, 6.214, 16.941], [-14.473, 1.462, 16.936], [-11.575, 2.135, 17.013], [-8.658, 3.261, 16.99], [-14.922, -1.425, 16.949], [-11.761, -0.802, 16.958], [-10.284, 8.389, 17.028], [-16.858, 3.838, 16.944], [-15.166, 5.597, 19.507], [-12.184, 6.418, 19.564], [-9.225, 7.189, 19.557], [-15.688, 2.591, 19.494], [-12.706, 3.425, 19.515], [-9.76, 4.217, 19.578], [-16.201, -0.417, 19.525], [-13.188, 0.411, 19.503], [-10.179, 1.228, 19.535], [-7.197, 2.052, 19.51], [-13.947, 4.488, 22.025], [-10.964, 5.304, 22.025], [-7.982, 6.12, 22.025], [-14.418, 1.498, 22.025], [-11.435, 2.314, 22.025], [-8.453, 3.129, 22.025], [-14.889, -1.493, 22.025], [-11.906, -0.677, 22.025], [-10.493, 8.295, 22.025], [-16.929, 3.673, 22.025], [-15.203, 5.576, 24.481], [-12.22, 6.392, 24.481], [-9.238, 7.207, 24.481], [-15.674, 2.585, 24.481], [-12.691, 3.401, 24.481], [-9.709, 4.217, 24.481], [-16.144, -0.405, 24.481], [-13.162, 0.41, 24.481], [-10.18, 1.226, 24.481], [-7.197, 2.042, 24.481]]}, "structure_relaxed_by_DFT": {"cell_angstrom": [[-1.57, 8.156, 0.0], [-9.418, -5.438, 0.0], [0.0, 0.0, 29.981]], "elements": ["B", "B", "B", "B", "B", "B", "B", "B", "B", "B", "B", "B", "B", "B", "B", "B", "B", "B", "B", "B", "Sc", "Sc", "Sc", "Sc", "Sc", "Sc", "Sc", "Sc", "Sc", "Sc", "B", "B", "B", "B", "B", "B", "B", "B", "B", "B", "B", "B", "B", "B", "B", "B", "B", "B", "B", "B", "Sc", "Sc", "Sc", "Sc", "Sc", "Sc", "Sc", "Sc", "Sc", "Sc", "B", "B", "B", "B", "B", "B", "B", "B", "B", "B", "B", "B", "B", "B", "B", "B", "B", "B", "B", "B", "Sc", "Sc", "Sc", "Sc", "Sc", "Sc", "Sc", "Sc", "Sc", "Sc", "Li", "Li", "Li", "Li", "Li", "Li", "Li", "Li", "Li", "Li", "Li", "Li", "Li", "Li", "Li", "Li", "Li", "Li", "Li", "Li", "Li", "Li", "Li", "Li", "Li", "Li", "Li", "Li", "Li", "Li", "Li", "Li", "Li", "Li", "Li", "Li", "Li", "Li", "Li", "Li"], "positions_angstrom": [[-7.852, -0.907, 5.5], [-9.422, 1.812, 5.5], [-4.713, -0.907, 5.5], [-6.283, 1.812, 5.5], [-6.283, -3.626, 5.5], [-3.143, 1.812, 5.5], [-4.713, 4.531, 5.5], [-9.422, -3.626, 5.5], [-1.574, 4.531, 5.5], [-1.574, -0.907, 5.5], [-6.279, -1.816, 5.5], [-7.849, 0.903, 5.5], [-4.71, 6.34, 5.5], [-4.71, 0.903, 5.5], [-6.279, 3.622, 5.5], [-1.57, 0.903, 5.5], [-3.14, 3.622, 5.5], [-9.419, 3.622, 5.5], [-9.419, -1.816, 5.5], [-1.57, 6.34, 5.5], [-7.85, -2.72, 7.097], [-9.42, -0.002, 7.097], [-6.28, 5.436, 7.097], [-6.28, -0.002, 7.097], [-7.85, 2.717, 7.097], [-3.141, -0.002, 7.097], [-4.711, 2.717, 7.097], [-1.571, 8.155, 7.097], [-1.571, 2.717, 7.097], [-3.141, 5.436, 7.097], [-7.849, -0.906, 8.917], [-9.418, 1.812, 8.917], [-4.709, -0.906, 8.917], [-6.279, 1.812, 8.917], [-6.279, -3.625, 8.917], [-3.139, 1.812, 8.917], [-4.709, 4.531, 8.917], [-9.418, -3.625, 8.917], [-1.57, 4.531, 8.917], [-1.57, -0.906, 8.917], [-6.279, -1.812, 8.917], [-7.849, 0.906, 8.917], [-3.139, -1.812, 8.917], [-4.709, 0.906, 8.917], [-6.279, 3.625, 8.917], [-1.57, 0.906, 8.917], [-3.139, 3.625, 8.917], [-7.849, -4.531, 8.917], [-9.418, -1.812, 8.917], [-1.57, 6.344, 8.917], [-7.849, -2.721, 10.65], [-9.42, -0.002, 10.649], [-4.71, -2.721, 10.652], [-6.28, -0.002, 10.649], [-7.849, 2.717, 10.65], [-3.14, -0.001, 10.65], [-4.71, 2.718, 10.652], [-0.001, -0.001, 10.649], [-1.571, 2.718, 10.651], [-3.141, 5.436, 10.65], [-7.853, -0.91, 12.441], [-9.418, 1.81, 12.443], [-4.711, -0.907, 12.441], [-6.28, 1.808, 12.444], [-7.849, 4.525, 12.445], [-3.14, 1.812, 12.445], [-4.711, 4.531, 12.446], [-9.418, -3.627, 12.443], [-1.576, 4.532, 12.444], [-3.141, 7.252, 12.443], [-6.283, -1.816, 12.444], [-7.852, 0.902, 12.444], [-3.143, -1.813, 12.444], [-4.711, 0.902, 12.443], [-6.281, 3.621, 12.446], [-1.571, 0.906, 12.443], [-3.143, 3.627, 12.446], [-7.847, -4.534, 12.443], [-9.422, -1.813, 12.443], [-1.574, 6.345, 12.443], [-7.849, -2.724, 14.133], [-9.436, -0.008, 14.124], [-4.719, -2.721, 14.136], [-6.285, -0.013, 14.126], [-7.836, 2.703, 14.136], [-3.143, 0.003, 14.13], [-4.701, 2.712, 14.137], [0.009, 0.01, 14.124], [-1.572, 2.722, 14.135], [-3.158, 5.45, 14.137], [-13.96, 4.436, 16.91], [-10.971, 5.285, 16.935], [-7.967, 6.243, 16.909], [-14.423, 1.443, 16.928], [-11.5, 2.2, 16.985], [-8.579, 3.255, 16.978], [-14.914, -1.448, 16.929], [-11.796, -0.782, 16.956], [-10.406, 8.374, 17.008], [-16.909, 3.809, 16.936], [-15.197, 5.586, 19.498], [-12.2, 6.398, 19.546], [-9.231, 7.196, 19.532], [-15.679, 2.589, 19.484], [-12.7, 3.418, 19.511], [-9.735, 4.223, 19.558], [-16.16, -0.404, 19.504], [-13.146, 0.41, 19.492], [-10.183, 1.233, 19.538], [-7.214, 2.047, 19.506], [-13.949, 4.49, 22.028], [-10.967, 5.306, 22.028], [-7.984, 6.122, 22.028], [-14.42, 1.5, 22.028], [-11.438, 2.315, 22.028], [-8.455, 3.131, 22.028], [-14.891, -1.491, 22.028], [-11.908, -0.675, 22.028], [-10.496, 8.297, 22.028], [-16.932, 3.675, 22.028], [-15.205, 5.578, 24.484], [-12.222, 6.394, 24.484], [-9.24, 7.209, 24.484], [-15.676, 2.587, 24.484], [-12.693, 3.403, 24.484], [-9.711, 4.219, 24.484], [-16.147, -0.403, 24.484], [-13.164, 0.412, 24.484], [-10.182, 1.228, 24.484], [-7.199, 2.043, 24.484]]}, "work_of_adhesion_is_capped": "The calculated work to part is larger than the metal's own work of cohesion, so the work of adhesion is the latter. The work to part is the interface's, and a margin of under about 0.1 J/m² doesn't settle which would break first.", "run_times": ["search of a film's placings with PET-MAD (130 atoms): 80 s on 16 vCPUs (AMD EPYC).", "r²SCAN+rVV10 relaxation of a slab, 5 runs (40 to 130 atoms): 29 to 247 s each on 16 vCPUs (AMD EPYC, Intel Xeon)."]}